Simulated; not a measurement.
{"material": "amorphous SiO₂/largely crystalline HfO₂ with an oxide layer of 75% Sr and 25% Ta", "family": "dipole layers between amorphous silica and largely crystalline hafnia", "design": {"dopant": "Sr", "codopant": "Ta", "share": 25}, "added_cations_1e14_per_cm2": {"Sr": 5.44, "Ta": 1.81}, "method": "Learned potentials made this structure. NEP89 quenched the two films, and PET-MAD relaxed them, and then, with every mass set to 25 u, melted the middle of the stack at 5000 K, held it at 3200 K for 4.5 ps, cooled it to 1400 K in 9 ps and then to 100 K, and relaxed it. r²SCAN at 500 eV (PAW, Γ point, dipole correction) then relaxed it for up to 12 steps, towards 0.12 eV/Å. Atoms tagged 0 stayed where the potentials put them, and those tagged 2 moved as one body. The undoped stacks' and crystalline oxides' values were calculated beforehand in the DFT code, with the same PAW files. A threshold shift is the vacuum step of a blank, which is the same stack with a layer of HfO₂, less this stack's.", "check_against_measurements": "This method missed its check: for six elements, differences between mean shifts were 0.32 V off, where 0.25 was allowed and predicting no change gives 0.44. That supports a large change's direction, and not its size. The other quantities are unchecked. Measured with Sr alone, in other stacks: the most negative of five caps of unknown dose (Kirsch et al., Applied Physics Letters, 2008), whose shifts were 0.25 to 0.6 V in size (Sivasubramani et al., VLSI Symposium 2007).", "limits": "There is no silicon channel, gate metal or fixed charge, and the layer was put at the interface by hand. The potentials have no explicit long-range electrostatics. PET-MAD's energies favour large dipoles more than r²SCAN's do, so it probably exaggerates differences between layers. The slab's free faces can set its gap. The melt's height is fixed by an assumed volume for each oxide, which the added thickness mostly repeats.", "note": "This is one small glass. Its step scatters from glass to glass by 0.6 to 1.2 V, depending on the layer, so only the mean of many is a prediction. A state's shares are as the DFT code divides it among the atoms, and another division would give other shares.", "zero_of_the_shifts": "The blank only adds HfO₂ to HfO₂, which should shift nothing, yet its vacuum step lies 0.26 ± 0.05 V from that of the stack with no layer, for an unknown cause. So the zero of these shifts is unsure by about that much, and those from the blank were mostly more negative than the measured ones.", "threshold_shift_of_all_cells_V": {"mean": -0.908, "standard_error": 0.078, "cells": 128, "mean_from_the_stack_with_no_layer": -0.643}, "r2SCAN": {"vacuum_step_hafnia_less_silica_eV": -1.082, "slab_gap_eV": 3.91, "highest_filled_state_shares": {"O": 0.94, "Si": 0.0, "Hf": 0.05, "Sr": 0.01, "Ta": 0.0}, "lowest_empty_state_shares": {"O": 0.4, "Si": 0.01, "Hf": 0.33, "Sr": 0.01, "Ta": 0.26}, "threshold_shift_V": -0.593, "largest_force_left_eV_per_angstrom": 0.207, "dopants": {"Sr": {"effective_coordination_number": 5.73, "oxygen_bond_angstrom": 2.559, "share_of_its_oxygens_on_Si": 0.46, "share_of_its_oxygens_on_Hf": 0.46}, "Ta": {"effective_coordination_number": 4.51, "oxygen_bond_angstrom": 1.904, "share_of_its_oxygens_on_Si": 0.25, "share_of_its_oxygens_on_Hf": 0.62}}, "Si_O_Si_bridges": 44, "oxygens_on_one_Si": 9, "O_O_bonds": 0}, "structure_from_the_learned_potentials": {"cell_angstrom": [10.5, 10.5, 29.0], "elements": "O O O Si O O O Si Si Si O O O O Si O O O O O O O O O O Si Si O O O Si Si O Si O O Si O O O Si Si Si O Si O O Si O O O O O O O O Si O Si O O Si Si O Si O Si Si O Si O O O Hf O O Hf O O Hf O O O Hf O O Hf Hf Hf O O Hf Hf O O O Hf Hf O O O O O O O Hf O Hf Hf Hf O O O O O O O Hf O O Hf O O Hf O Hf O O O Hf Hf O Hf O O O O O O O O Hf Hf O O O O Sr O O O O O Ta Sr Sr Sr Ta O Sr Sr O O", "tags": "1001110110101101100000101001101011100010000010100111001000101100001101112212211111121222211122112122221221111212122211112211211111112121122221211111111111111111111", "positions_angstrom": [[6.268, 9.846, 12.259], [8.244, 7.063, 5.054], [1.873, 1.411, 6.873], [5.754, 3.405, 14.33], [5.824, 5.036, 14.289], [2.313, 6.233, 10.073], [1.326, 9.439, 7.142], [7.303, 6.448, 10.748], [10.069, 2.743, 9.445], [7.905, 9.722, 8.349], [9.254, 0.029, 12.367], [9.821, 8.393, 6.332], [8.659, 6.965, 11.471], [0.119, 2.342, 12.338], [4.308, 3.884, 6.262], [4.465, 9.842, 10.48], [5.914, 3.03, 10.029], [9.495, 9.501, 8.679], [7.973, 9.884, 5.138], [5.726, 4.216, 5.539], [7.394, 2.097, 5.406], [3.8, 10.243, 7.367], [2.532, 1.272, 11.354], [7.485, 3.846, 7.455], [7.47, 5.984, 9.186], [7.238, 3.66, 5.842], [0.405, 1.994, 6.622], [1.048, 3.005, 10.011], [7.167, 5.222, 18.813], [1.698, 5.361, 7.609], [4.794, 6.182, 13.778], [2.68, 9.256, 7.99], [3.687, 4.196, 10.372], [2.927, 10.178, 10.921], [9.354, 1.529, 10.216], [7.784, 0.582, 7.468], [1.443, 4.853, 6.078], [3.001, 4.612, 5.568], [5.598, 2.99, 12.724], [8.394, 4.509, 5.064], [8.338, 4.94, 8.313], [3.43, 1.327, 7.262], [1.965, 6.646, 8.548], [0.536, 7.417, 8.605], [5.967, 9.256, 10.833], [4.382, 4.26, 7.866], [9.26, 4.158, 9.425], [0.031, 8.687, 7.735], [7.431, 8.528, 7.31], [2.157, 9.734, 9.51], [2.405, 9.296, 12.149], [5.411, 7.618, 14.127], [0.649, 3.451, 5.985], [0.347, 5.81, 5.275], [6.14, 7.596, 10.786], [4.195, 2.248, 6.175], [9.213, 5.822, 5.59], [9.158, 5.789, 7.217], [6.571, 3.378, 11.494], [9.852, 1.128, 5.742], [8.664, 5.928, 14.754], [1.56, 2.593, 11.506], [8.248, 0.815, 5.914], [3.086, 7.684, 7.929], [8.273, 8.459, 5.895], [10.147, 2.132, 8.018], [2.882, 5.306, 11.402], [4.445, 3.351, 9.26], [3.798, 1.894, 8.735], [9.241, 1.508, 11.833], [1.737, 6.39, 12.434], [6.998, 4.984, 11.53], [8.983, 0.924, 21.67], [5.059, 9.761, 22.371], [3.202, 0.367, 15.94], [3.785, 2.618, 23.569], [5.258, 6.081, 22.059], [2.649, 8.536, 15.125], [9.268, 7.83, 21.235], [3.6, 2.093, 16.754], [9.213, 0.774, 16.517], [7.083, 2.786, 14.995], [3.396, 1.264, 18.768], [2.679, 7.644, 23.315], [1.512, 4.866, 18.208], [0.891, 4.294, 21.876], [5.152, 2.548, 22.028], [7.612, 0.881, 23.207], [0.221, 6.29, 21.858], [1.047, 6.055, 15.529], [5.605, 2.449, 19.912], [9.428, 9.751, 17.748], [2.438, 4.297, 23.178], [3.24, 9.599, 23.764], [8.646, 3.645, 21.277], [6.992, 6.783, 21.052], [10.32, 2.492, 22.136], [1.67, 0.635, 19.586], [5.858, 8.03, 22.86], [6.707, 5.869, 23.556], [3.645, 4.201, 21.533], [6.173, 4.267, 21.652], [4.652, 6.097, 19.866], [8.573, 9.402, 23.169], [0.984, 8.239, 22.406], [2.727, 5.015, 16.471], [1.965, 3.245, 16.202], [2.462, 9.362, 17.034], [3.187, 4.809, 19.606], [7.834, 7.503, 22.73], [5.139, 9.376, 20.281], [8.981, 2.551, 23.688], [8.104, 2.627, 18.133], [1.308, 2.627, 23.741], [1.409, 6.052, 23.62], [0.963, 0.635, 22.2], [0.506, 8.367, 17.21], [8.293, 6.659, 19.514], [5.473, 1.677, 17.308], [9.646, 6.13, 17.498], [10.07, 9.731, 21.607], [3.712, 7.671, 21.657], [10.203, 10.025, 19.673], [5.457, 0.536, 19.038], [5.996, 10.438, 23.946], [7.266, 1.309, 16.401], [7.171, 10.493, 18.157], [3.94, 4.152, 17.827], [2.036, 6.408, 20.264], [3.802, 7.981, 19.564], [7.324, 3.491, 19.636], [8.218, 8.269, 18.517], [7.745, 4.195, 23.054], [0.678, 2.25, 20.08], [6.276, 0.82, 21.642], [2.856, 7.009, 17.718], [1.114, 0.404, 17.697], [6.506, 2.634, 23.537], [9.137, 5.927, 23.066], [3.662, 0.822, 21.693], [3.864, 5.909, 23.578], [0.907, 6.741, 18.551], [2.538, 1.017, 23.339], [2.132, 9.047, 19.384], [7.013, 9.768, 9.663], [6.534, 10.317, 15.312], [10.097, 5.892, 19.948], [10.426, 2.862, 17.598], [4.413, 2.962, 15.104], [2.074, 3.989, 12.156], [4.364, 9.211, 17.892], [8.656, 8.517, 16.024], [3.413, 5.955, 14.722], [9.69, 6.968, 15.798], [4.443, 9.997, 13.917], [9.354, 4.876, 12.738], [7.91, 9.009, 13.669], [1.784, 7.2, 14.138], [4.195, 5.868, 12.271], [0.142, 8.544, 11.28], [6.302, 8.33, 16.689], [0.028, 7.884, 14.044], [8.018, 2.658, 11.981]]}, "structure_after_r2SCAN": {"cell_angstrom": [10.5, 10.5, 29.0], "elements": "O O O Si O O O Si Si Si O O O O Si O O O O O O O O O O Si Si O O O Si Si O Si O O Si O O O Si Si Si O Si O O Si O O O O O O O O Si O Si O O Si Si O Si O Si Si O Si O O O Hf O O Hf O O Hf O O O Hf O O Hf Hf Hf O O Hf Hf O O O Hf Hf O O O O O O O Hf O Hf Hf Hf O O O O O O O Hf O O Hf O O Hf O Hf O O O Hf Hf O Hf O O O O O O O O Hf Hf O O O O Sr O O O O O Ta Sr Sr Sr Ta O Sr Sr O O", "tags": "1001110110101101100000101001101011100010000010100111001000101100001101112212211111121222211122112122221221111212122211112211211111112121122221211111111111111111111", "positions_angstrom": [[6.207, 9.648, 12.318], [8.244, 7.063, 5.054], [1.873, 1.411, 6.873], [5.402, 3.129, 14.302], [5.368, 4.756, 14.465], [2.3, 6.203, 10.055], [1.326, 9.439, 7.142], [7.203, 6.428, 10.677], [10.04, 2.746, 9.433], [7.905, 9.722, 8.349], [9.179, 0.07, 12.318], [9.821, 8.393, 6.332], [8.603, 6.946, 11.277], [0.056, 2.325, 12.296], [4.308, 3.884, 6.262], [4.44, 9.838, 10.506], [5.89, 3.046, 10.012], [9.495, 9.501, 8.679], [7.973, 9.884, 5.138], [5.726, 4.216, 5.539], [7.394, 2.097, 5.406], [3.8, 10.243, 7.367], [2.501, 1.248, 11.341], [7.485, 3.846, 7.455], [7.371, 5.927, 9.126], [7.238, 3.66, 5.842], [0.405, 1.994, 6.622], [1.019, 2.965, 10.004], [6.527, 4.754, 18.647], [1.698, 5.361, 7.609], [4.403, 5.916, 13.878], [2.68, 9.256, 7.99], [3.606, 4.139, 10.347], [2.883, 10.168, 10.889], [9.256, 1.564, 10.179], [7.784, 0.582, 7.468], [1.443, 4.853, 6.078], [3.001, 4.612, 5.568], [5.477, 2.93, 12.656], [8.394, 4.509, 5.064], [8.338, 4.94, 8.313], [3.43, 1.327, 7.262], [1.965, 6.646, 8.548], [0.536, 7.417, 8.605], [5.934, 9.197, 10.836], [4.382, 4.26, 7.866], [9.276, 4.19, 9.434], [0.031, 8.687, 7.735], [7.431, 8.528, 7.31], [2.143, 9.768, 9.468], [2.279, 9.27, 12.055], [4.909, 7.355, 14.299], [0.649, 3.451, 5.985], [0.347, 5.81, 5.275], [6.019, 7.544, 10.685], [4.195, 2.248, 6.175], [9.213, 5.822, 5.59], [9.158, 5.789, 7.217], [6.496, 3.396, 11.499], [9.852, 1.128, 5.742], [8.318, 5.394, 14.425], [1.515, 2.539, 11.496], [8.248, 0.815, 5.914], [3.086, 7.684, 7.929], [8.273, 8.459, 5.895], [10.147, 2.132, 8.018], [2.773, 5.227, 11.352], [4.43, 3.344, 9.252], [3.798, 1.894, 8.735], [9.163, 1.548, 11.792], [1.457, 6.305, 12.335], [6.894, 4.999, 11.513], [8.277, 0.449, 21.519], [4.354, 9.285, 22.22], [2.573, 0.04, 15.772], [3.08, 2.143, 23.418], [4.553, 5.606, 21.907], [2.196, 8.202, 15.08], [8.568, 7.356, 21.08], [3.086, 1.749, 16.539], [8.592, 0.246, 16.269], [6.661, 2.464, 15.045], [2.693, 0.698, 18.51], [1.973, 7.168, 23.164], [0.864, 4.37, 18.048], [0.185, 3.819, 21.725], [4.447, 2.073, 21.877], [6.907, 0.406, 23.056], [-0.484, 5.815, 21.707], [0.536, 5.644, 15.383], [4.911, 1.982, 19.779], [8.903, 9.275, 17.581], [1.733, 3.822, 23.027], [2.534, 9.123, 23.613], [7.946, 3.179, 21.128], [6.304, 6.306, 20.898], [9.615, 2.017, 21.984], [1.013, 0.178, 19.499], [5.152, 7.554, 22.709], [6.002, 5.393, 23.405], [2.939, 3.726, 21.382], [5.468, 3.791, 21.5], [3.984, 5.617, 19.758], [7.867, 8.927, 23.018], [0.279, 7.763, 22.255], [2.166, 4.632, 16.368], [1.443, 2.864, 15.976], [1.886, 9.102, 16.947], [2.505, 4.361, 19.464], [7.128, 7.027, 22.579], [4.497, 8.874, 20.155], [8.276, 2.076, 23.537], [7.572, 2.163, 18.088], [0.602, 2.152, 23.59], [0.704, 5.577, 23.468], [0.257, 0.16, 22.049], [-0.029, 7.926, 17.063], [7.612, 6.217, 19.374], [4.876, 1.298, 17.268], [9.058, 5.647, 17.256], [9.364, 9.256, 21.456], [3.007, 7.196, 21.506], [9.586, 9.559, 19.544], [4.801, 0.045, 18.927], [5.291, 9.963, 23.795], [6.689, 0.986, 16.446], [6.545, 10.076, 18.126], [3.329, 3.682, 17.71], [1.328, 5.93, 20.129], [3.152, 7.506, 19.411], [6.634, 3.042, 19.506], [7.677, 7.813, 18.355], [7.039, 3.719, 22.903], [0.044, 1.809, 19.951], [5.57, 0.344, 21.491], [2.272, 6.429, 17.675], [0.376, -0.025, 17.588], [5.801, 2.158, 23.386], [8.432, 5.452, 22.915], [2.957, 0.346, 21.542], [3.158, 5.434, 23.426], [0.236, 6.242, 18.381], [1.832, 0.542, 23.188], [1.531, 8.625, 19.221], [7.008, 9.738, 9.679], [5.978, 10.03, 15.319], [9.403, 5.429, 19.767], [9.872, 2.416, 17.402], [4.02, 2.51, 14.891], [2.002, 3.935, 12.145], [3.762, 8.756, 17.751], [8.095, 8.022, 15.868], [2.939, 5.6, 14.67], [9.144, 6.496, 15.563], [4.097, 9.664, 13.851], [9.454, 4.916, 12.385], [7.883, 9.446, 13.936], [1.37, 6.867, 14.124], [4.0, 5.772, 12.301], [-0.027, 8.573, 11.269], [5.756, 7.956, 16.553], [-0.396, 7.561, 13.98], [7.95, 2.685, 11.979]]}, "run_times": ["melt and quench of 2 cells with the learned potential PET-MAD, 64 runs (163 atoms): 2,571 to 5,003 s each on 4 vCPUs (AMD EPYC, Intel Xeon).", "r²SCAN relaxation, 128 runs (163 atoms): 130 to 856 s each on 16 vCPUs (AMD EPYC, Intel Xeon).", "HSE06 single point, 4 runs (163 atoms): 419 to 709 s each on 16 vCPUs (AMD EPYC, Intel Xeon)."]}